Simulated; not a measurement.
{"formula": "La4Ir2Sn", "space_group": "Cmcm", "property": "relaxed structure and formation energy", "method": {"name": "r²SCAN", "program": "our DFT code", "known_error": "On alloys and other crystals with few anions or none in our tests, it missed measured formation enthalpies by 0.05 eV per atom and volumes by 1.5% on average. Its competing phases and elements may have used any of our builds. Put on one zero, their energies agreed within 0.13 meV per atom in nine of ten, but about one magnetic run in fifty ended in another state."}, "notes": ["A learned potential took the relaxation's first steps, and DFT finished it. No distortion of lower symmetry was looked for, except any that an order of spins or orbitals brings, so the crystal may be unstable against one.", "The values with spin–orbit coupling rest on a further run, with no atom moved. All the others leave it out. In our tests on six compounds, our DFT code and VASP differed by 0.01 eV per atom on average in the coupling's effect on the formation energy.", "The hull is built from a list of measured and predicted phases of these elements, in the same method. Most of those were relaxed by a learned potential and then loosely by DFT, which in a few left the potential's cell as it was.", "In our tests the cohesive energies of 22 transition metals missed by 0.4 eV per atom on average, and a compound carries its elements' errors in proportion.", "The states at the Fermi level are averaged over about 0.1 eV.", "A label such as La1 counts that element's sites, in the structure's order.", "The formation energy is relative to double hcp La, fcc Ir and grey Sn.", "Our list of phases has no other structure of this formula, so none was compared.", "r²SCAN puts grey tin, the reference for Sn, about 0.1 eV per atom too far below white tin, the metal (against the real difference in Mehl et al., arXiv:2010.07168). So a metal's formation energy can be about 0.1 eV too high for each Sn atom, as our fit to measured intermetallics also finds, with a wide scatter. That changes its energy above the hull only where elemental Sn is a competing phase."], "values": {"formation_energy_eV_per_atom": -0.793, "energy_above_hull_meV_per_atom": 43, "cohesive_energy_eV_per_atom": 5.54, "band_gap_eV": 0.0, "states_at_fermi_level_per_eV_per_atom": 0.75, "unenhanced_sommerfeld_coefficient_mJ_per_K2_per_mol_of_atoms": 1.77, "density_g_per_cm3": 8.22, "volume_Å3_per_atom": 30.57, "magnetic_order": "none", "formation_energy_with_spin_orbit_eV_per_atom": -0.766, "band_gap_with_spin_orbit_eV": 0.0, "states_at_fermi_level_with_spin_orbit_per_eV_per_atom": 0.69, "dimensions_of_bonding": 3, "is_polar": false, "nearest_neighbours_Å": {"La–Ir": 2.76, "La–Sn": 3.24}, "neighbours": {"La1": "4 Ir at 2.97 Å and 2 Sn at 3.85 Å", "La2": "2 Ir at 2.81 Å (139° apart) and 2 Sn at 3.24 Å", "La3": "3 Ir (1 at 2.76 and 2 at 3.03 Å), 2 Sn at 3.36 Å and 8 La at 3.81 to 4.19 Å", "Ir": "6 La at 2.76 to 3.03 Å [octahedron, angles 82 to 96°]", "Sn": "8 La (2 at 3.24, 4 at 3.36 and 2 at 3.85 Å) [1 more La at 4.51 Å]"}, "shortest_distances_of_other_pairs_Å": {"Ir–Ir": 3.97}, "lowest_mixture_of_other_formulas": [{"formula": "La3IrSn", "space_group": "Pnma", "share_of_atoms": 0.714, "formation_energy_eV_per_atom": -0.85, "structure_is_by_analogy": true}, {"formula": "LaIr", "space_group": "P6_3/mmc", "share_of_atoms": 0.286, "formation_energy_eV_per_atom": -0.8, "structure_is_from": "Alexandria"}], "energy_above_that_mixture_meV_per_atom": 43}, "structure": {"cell": {"a": 4.427, "b": 13.763, "c": 14.048}, "sites": [["La", "4a", 0, 0, 0], ["La", "4c", 0, 0.4419, 0.25], ["La", "8f", 0, 0.2721, 0.6084], ["Ir", "8f", 0, 0.3707, 0.0627], ["Sn", "4c", 0, 0.1139, 0.25]], "relaxed_in": "r²SCAN", "before_relaxation": {"source": "a calculated one from the Alexandria database", "space_group": "Cmcm", "cell": {"a": 4.428, "b": 13.733, "c": 14.125}, "sites": [["La", "4a", 0, 0, 0], ["La", "4c", 0, 0.4423, 0.25], ["La", "8f", 0, 0.2705, 0.6093], ["Ir", "8f", 0, 0.3704, 0.0632], ["Sn", "4c", 0, 0.1155, 0.25]]}}, "notes_on_the_results": {"notes": ["The relaxed crystal is itself among the listed phases, one from Alexandria.", "No lower state came from starting with parallel or opposed spins."]}, "run_times": {"relaxation_and_ground_state": ["The learned potential PET-MAD, first guess at the structure, which DFT may not use (14 atoms): 10 s on 4 vCPUs (AMD EPYC).", "Our DFT code, r²SCAN single point, 3 runs (14 atoms): from 24 s (96 k-points, light settings) to 51 s (24 k-points, spin-polarised) on 4 vCPUs (AMD EPYC), summing to 1.7 min.", "Our DFT code, r²SCAN single point, 18 runs: from 14 s (14 atoms, 80 k-points, spin-polarised, light settings) to 79 s (28 atoms, 48 k-points, spin-polarised, light settings) on 16 vCPUs (AMD EPYC), summing to 7.4 min.", "Our DFT code, r²SCAN relaxation (14 atoms, 96 k-points, 5 steps): 20 s on 16 vCPUs (AMD EPYC).", "Our DFT code, r²SCAN single point with band energies (14 atoms, 96 k-points, bands at 130 k-points): 33 s on 16 vCPUs (AMD EPYC).", "Our DFT code, r²SCAN single point with density of states (14 atoms, 54 k-points, 432-point k-mesh for the density of states): 20 s on 16 vCPUs (AMD EPYC).", "Our DFT code, r²SCAN+SOC single point with density of states (14 atoms, 54 k-points, 432-point k-mesh for the density of states): 94 s on 16 vCPUs (AMD EPYC).", "Together these used 2.8 vCPU-hours."]}}